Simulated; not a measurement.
{"formula": "CePdAl3", "space_group": "I4mm", "property": "barrier to an atom's migration", "of": {"atom": "Al", "mechanism": "vacancy", "path": "the easiest"}, "method": {"name": "r²SCAN in a supercell, on paths from nudged elastic bands in the learned potential PET-OMat", "program": "The DFT code, with UPET 0.3.1 and ASE 3.30 for the paths", "known_error": "For vacancies in eight pure metals in our tests, plain r²SCAN missed measured barriers by 0.12 eV on average."}, "notes": ["The barrier is the least energy, above the lowest form of one isolated vacancy, at which the hops that were found join into an endless path. The energy to make the vacancy, its binding to other defects, and zero-point motion are left out.", "The supercell has 50 atoms and repeats every 9.6 Å, with the crystal's lattice held. The vacancy is neutral, since the crystal is a metal.", "The potential's own figures come from structures that the learned potential PET-OMat relaxed and DFT didn't. The potential was trained on PBE.", "Only hops between Al's own sites were tried, though in an alloy a path through another element's may be lower.", "Within one search, any second potential only recalculates the energies, with no atom moved, and its figures aren't given here.", "An element's sites are numbered in the order in which the structure lists them.", "The search follows a limited number of forms and hops, and can miss a lower path.", "Fixed settings of the search for hops, unless a run says otherwise: BFGS relaxes the defect's forms to 0.015 eV/Å or for 150 steps, whichever comes first. Each hop is first relaxed halfway along, in up to 5 of the roomiest ways past the atoms in between. Only hops that may bear on a barrier, and a few more, get a band, by one of those ways. Another way gets one only if its middle lies below that band's top, so a lower way can be missed. A band starts with 5 to 9 images between its ends, and has springs of 1 eV/Å² and the improved tangent. FIRE moves it to 0.3 eV/Å or for 25 steps, and then, with its top image climbing and looser limits for the others, to 0.04 eV/Å or for 80 steps. A band that passes a resting place is split there. A top image that hasn't settled is then moved on its own, by BFGS. A hop is given up if its ends relax to other places, if over 0.12 eV/Å is left on its top image, or if an atom jumps over 2.2 Å between images. In a larger cell BFGS relaxes each form and saddle to 0.01 eV/Å or for 110 steps, with a saddle kept from moving along its unstable mode, or along its band if none is found. It counts as lost there if its fastest atom's distance to one of its 4 nearest neighbours changes by over 0.3 Å. Any band still running 120 minutes into the search is stopped, and so is any relaxation at 180 minutes.", "Fixed settings of the denser bands in PET-OMat: up to 12 hops that still have no saddle, and may decide the easiest path or the barrier that was asked for, get such bands from two starts, and keep the lower. Those have 7 to 35 images between their ends, whatever number the run has set, and springs of 5 eV/Å². FIRE moves them whole for up to 250 steps, and only then do their top images climb, by BFGS. They are given up 220 minutes into the search, and in this potential the search's other two limits on time are 180 minutes longer than usual.", "Fixed settings of DFT's correction of a hop: it takes up to 10 quasi-Newton steps, which start from the potential's force constants and move no atom over 0.2 Å. They end once the next is predicted to change the energy by under 0.02 eV, or 0.06 after the last that is allowed, and that change is added. A saddle whose first forces reach 0.15 eV/Å (rms) is also tested by a step off it, if any step is left.", "The remaining notes are on the crystal's structure and ground state.", "r²SCAN leaves the 4f electron of trivalent Ce at the Fermi level, which can make an insulator a metal. A partly filled 4f shell has several states in r²SCAN, and a calculation can end in one that is up to 0.1 eV per atom above the lowest.", "r²SCAN can give a metal moments that are too large, or that the real one lacks, and can choose the wrong order."], "caution": "Some of these results are doubtful; see the notes after them.", "structure": {"cell": {"a": 4.311, "c": 10.708}, "sites": [["Ce", "2a", 0, 0, 0], ["Pd", "2a", 0, 0, 0.3574], ["Al", "2a", 0, 0, 0.5865], ["Al", "4b", 0, 0.5, 0.2415]], "relaxed_in": "r²SCAN", "starting_structure": "a calculated one from the Open Quantum Materials Database"}, "values": {"barrier_eV": 0.47, "path_crosses_the_crystal": "in the ab plane", "hops_calculated_in_DFT": [{"between": "Al1 and Al2", "length_Å": 2.72, "direction": "in the ac plane", "saddle_above_the_lowest_form_eV": 0.47}], "energy_above_the_lowest_form_eV": {"Al1": 0.0, "Al2": 0.15}, "neighbours_of_the_moving_atom": {"at_the_limiting_saddle": "3 Al at 2.66 to 3.07 Å and 2 Pd at 2.75 Å", "nearest_other_atom_there": "Ce at 3.15 Å", "nearest_Al_there_had_they_not_moved": "2.49 to 3.46 Å", "nearest_Al_when_it_is_on_its_lattice_site": "6 at 2.72 to 3.05 Å"}, "by_the_learned_potential_alone": {"barrier_without_size_correction_eV": null, "energies_along_the_limiting_hop_without_size_correction_eV": [0.0, 0.11, 0.28, 0.39, 0.36, 0.34, 0.3], "limiting_hop_bows_by_Å": 0.0}}, "ground_state": {"method": "r²SCAN", "program": "dft", "energy_above_hull_meV_per_atom": 0, "magnetic_order": "antiferromagnetic", "kind_of_order_is_decided_in_this_method": false}, "notes_on_the_results": {"notes": ["As the potential relaxes it in this supercell, without DFT, the vacancy is lowest at Al1. It is 0.30 eV higher at Al2.", "The barrier isn't corrected for the strain between the defect and its periodic copies, which is often worth 0.1 eV. The potential's correction, from a cell of 300 atoms (19.3 Å), wasn't applied, since its energies shift there against each other by up to 0.15 eV, which is more than strain would explain, so the cell's size may matter more than usual. With the larger cell's energies, the potential's own barrier would go from 0.39 to 0.29 eV. No elastic band was run there, and its forms and saddles were only relaxed again, so one of them may have turned into another.", "The supercell's net moment is 0.1 μB with the vacancy at rest, and 0.1 at the saddle. Each was started from one pattern of spins, and other states of the spins or orbitals, which weren't searched, could shift the barrier.", "On the potential's vacancy and saddle, r²SCAN found forces of 0.08 eV/Å (rms). Relaxing them in r²SCAN moved atoms by up to 0.20 Å. That took 1 step for the vacancy and 1 step for the saddle.", "Of 9 candidate hops, the potential has a finished band for 7. With no correction for the cell's size, it has the limiting hop's top at 0.39 eV. The lowest hops that this calculation left to the potential are one from Al2 to Al2, of 3.05 Å along ⟨110⟩, with its top at 1.71 eV; one from Al1 to Al2, of 4.28 Å in the bc plane, at 2.67 eV; one from Al1 to Al1, of 4.31 Å along a, at 2.92 eV. Those with no finished band include one from Al2 to Al2, of 5.35 Å along c, whose roughly relaxed middle lies at 4.32 eV.", "No barrier is given for all three directions, since the lowest path that was found between Al's own sites needs a hop of 4.28 Å, while Pd's lie 2.45 Å from them, so that a cycle of jumps through those, which isn't tried, may be lower.", "The potential's own barrier has no value, since the vacancy's forms shift against each other by 0.15 eV between supercells of 50 and 300 atoms. Taken as they stand, its energies give 0.39 eV in this supercell. The cells of the vacancy and the saddle may have ended in different states of their partly filled f shells, which would shift the barrier. PET-OMat takes no spins as input, and learned mostly from parallel ones.", "The remaining notes are on the crystal's structure and ground state.", "The magnetic order is undecided, since the lowest states are too close to rank with confidence."]}, "run_times": {"this_property": ["The learned potential PET-OMat, relaxations and nudged elastic bands for a vacancy's hops, then single points of the smaller cell in MACE-MPA-0 (49 atoms, at least 7 paths, minima and saddles relaxed again with 299 atoms): 9.3 min on 16 vCPUs (AMD EPYC).", "The learned potential PET-OMat, finite-difference Hessian to precondition DFT's steps, 3 runs (49 atoms): 25 to 31 s each on 4 vCPUs (AMD EPYC), summing to 86 s.", "r²SCAN single point, 6 runs (49 atoms, 64 k-points, spin-polarised): 8.1 to 15 min each on 16 vCPUs (AMD EPYC), summing to 62 min.", "Together these used 19 vCPU-hours."]}}